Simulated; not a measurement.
{"material": "amorphous In₆₁Zn₂₄W₁₅ oxide", "nominal_atomic_percent": {"In": 23.42, "O": 61.61, "W": 5.76, "Zn": 9.21}, "how_its_cells_were_made": "The learned potential PET-MAD-S 1.6 cooled 6 melts of about 102 atoms (starting temperature 3100 to 3400 K) at 68 to 220 K/ps, with its pressure corrected to DFT's, to 45% of their starting temperature, and then to 300 K in a few ps. VASP, in r²SCAN+rVV10 without spin, then relaxed each glass's atoms and volume at 0 K. Springs kept the hot anions from pairing. So fast a quench leaves more disorder than a real glass has, and the composition may really crystallise or unmix.", "cells": 6, "density": {"method": "The volume that VASP's r²SCAN+rVV10 gave after the learned potential's quench.", "known_error": "It was 4% from the measured density (root mean square) in 45 oxide glasses and dense films.", "g_per_cm3": 6.82}, "thermal_conductivity": {"method": "Calculated by the harmonic theory of Allen and Feldman, in r²SCAN+rVV10 without spin, by our plane-wave PAW DFT code. That relaxed each cell's atoms again at its volume, to 0.003 eV/Å, and found its force constants by perturbation theory, at 500 eV and Γ. They were interpolated to 4×4×4 wavevectors, with the long-ranged forces of the Born charges. A mode's diffusivity sums its couplings to the others by the heat flux, and we gave that sum's delta function a Gaussian's standard deviation of 0.92 to 0.98 meV, which is four spacings of the lower half of the modes. The modes have Bose–Einstein statistics, and the structure is frozen at every temperature. Anharmonicity, the long free paths of sound waves, any electrons' heat and a film's interfaces are left out.", "known_error": "It usually reads low, and it failed its check on films. For about 55 bulk oxide glasses at room temperature, it gave a median 0.8 of the measured value, and 0.65 to 1.1 for eight in ten. About a quarter of those were measured as diffusivities, which we multiplied by our own heat capacities. For 19 oxide and nitride films the median was 0.8 too, but that range was 0.5 to 1.6, and it predicted the changes between one laboratory's films no better than assuming none. In–Zn and In–Ga–Zn oxides read 0.45 to 0.75, and no oxide of Hf or Zr could be checked. Other temperatures are nearly unchecked, and the cold values can be much lower still, as Si₃N₄'s was at 100 K.", "numerical_tests": "In tests on three to fourteen oxide cells each, other k-points, a higher cutoff or HSE06 moved the value at 300 K by under 2%. Twice the atoms moved Al₂O₃'s by 2%, and SiO₂'s by −1 ± 8%. VASP's force constants, with our own sum, agreed within 3% in two cells.", "cautions": ["Some of these results are doubtful; see the notes after them."], "at_300_k_w_per_m_k": 0.734, "its_standard_error_over_the_cells": 0.008, "by_cell_at_300_k_w_per_m_k": {"1": 0.762, "2": 0.734, "3": 0.711, "4": 0.747, "5": 0.734, "6": 0.714}, "thermal_diffusivity_at_300_k_mm2_per_s": 0.294, "by_temperature_w_per_m_k": {"100 K": 0.427, "150 K": 0.552, "200 K": 0.637, "250 K": 0.694, "300 K": 0.734, "400 K": 0.782, "500 K": 0.808, "600 K": 0.824}, "notes_on_the_results": {"cautions": ["In cells 2 and 3, some interpolated modes away from Γ are imaginary, and are left out."]}}, "minimum_thermal_conductivity": {"method": "Cahill and Pohl's formula, for comparison, with the speeds of sound from Voigt's averages of VASP's r²SCAN+rVV10 elastic constants. For those a learned potential proposed how the ions follow a strain.", "known_error": "For about 75 oxides and nitrides, the value at 300 K was a median 1.0 times the measured one, and 0.7 to 1.6 for eight in ten. Such cells' Young's moduli average about a fifth under the measured ones, so the speeds are probably a tenth low.", "longitudinal_and_transverse_speeds_km_per_s": [4.63, 2.29], "at_300_k_w_per_m_k": 0.85, "at_high_temperature_w_per_m_k": 0.93}, "thermodynamics": {"method": "Our harmonic sums over the same r²SCAN+rVV10 modes of our DFT code, at constant volume.", "known_error": "They weren't checked against measurements. They leave out anharmonicity, expansion, the glass transition and the configurational entropy.", "heat_capacity_j_per_g_k": {"100 K": 0.172, "150 K": 0.244, "200 K": 0.298, "250 K": 0.337, "300 K": 0.366, "400 K": 0.402, "500 K": 0.423, "600 K": 0.435}, "vibrational_entropy_at_300_k_j_per_k_and_mole_of_atoms": 22.6, "zero_point_energy_mev_per_atom": 62.5}, "vibrations": {"method": "Our sums over the same harmonic r²SCAN+rVV10 modes and Allen–Feldman diffusivities of our DFT code, with the cells pooled. A participation ratio is 1 where all atoms share a mode's energy equally.", "known_error": "They weren't checked against measurements. In four cells of various glasses, VASP's wavenumbers agreed within about 5 cm⁻¹ (root mean square). So small a cell describes the lowest band poorly, and overstates a localised mode's participation ratio.", "columns": ["per cent of the modes", "their mean diffusivity in mm²/s", "per cent of the conductivity at 300 K", "their mean participation ratio at Γ", "per cent of the infrared intensity at Γ, by the Born charges of every cell"], "by_wavenumber_per_cm": {"0 to 50": [2.6, 0.674, 7.6, 0.23, 0.3], "50 to 100": [10.3, 0.427, 18.8, 0.29, 1.4], "100 to 150": [12.3, 0.37, 19.2, 0.32, 2.9], "150 to 200": [9.9, 0.336, 13.7, 0.37, 4.6], "200 to 250": [8.8, 0.259, 9.0, 0.38, 5.9], "250 to 300": [6.8, 0.191, 4.9, 0.32, 6.3], "300 to 350": [6.5, 0.219, 5.1, 0.29, 10.7], "350 to 400": [6.5, 0.231, 5.0, 0.27, 11.6], "400 to 450": [6.1, 0.228, 4.3, 0.25, 10.5], "450 to 500": [6.0, 0.218, 3.8, 0.23, 10.1], "500 to 550": [5.8, 0.217, 3.3, 0.21, 7.8], "550 to 600": [5.2, 0.197, 2.5, 0.18, 6.0], "600 to 650": [4.0, 0.156, 1.4, 0.14, 4.1], "650 to 700": [3.1, 0.136, 0.8, 0.09, 4.8], "700 to 750": [1.3, 0.113, 0.3, 0.08, 2.4], "750 to 800": [1.6, 0.122, 0.3, 0.07, 4.4], "800 to 850": [1.3, 0.105, 0.2, 0.06, 3.7], "850 to 900": [0.9, 0.049, 0.1, 0.04, 1.2], "900 to 950": [0.8, 0.017, 0.0, 0.03, 1.0], "950 to 1000": [0.2, 0.004, 0.0, 0.02, 0.3]}}, "dielectric_response": {"method": "Perturbation theory in r²SCAN+rVV10 by our DFT code, on a shifted 2×2×2 mesh, with the ions' part from the harmonic modes at Γ. One soft mode can dominate that part in a cell, so these are medians over every cell.", "known_error": "These weren't themselves checked against measurements. In 356 oxide cells both constants were a median 2% above those of a method in VASP, whose static constant erred by about 25% against measured oxides. That one was 1.6 to 1.8 times too high for five of nine films with much La or Zr, and only 0.4 to 0.6 of the four highest measured constants, those of Nb₂O₅, SrTa₂O₆, LaLuO₃ and a bismuth borate.", "electronic_dielectric_constant": 4.46, "static_dielectric_constant": 18.0, "mean_born_charges_e": {"In": 3.35, "O": -2.16, "W": 5.92, "Zn": 2.22}}, "notes_on_the_results": {"remarks": ["1 of the 6 melts showed Bragg peaks at first, and ended amorphous only when cooled again, faster."]}, "run_times": ["r²SCAN+rVV10 relaxation, perturbation theory with a field and Allen–Feldman sums in our DFT code, 6 runs (100 to 104 atoms): 553 to 731 s each on 16 vCPUs (AMD EPYC)."]}